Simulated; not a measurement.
{"formula": "YbFeNiGe2", "space_group": "I-4m2", "property": "Bader charges", "method": {"name": "r²SCAN, with Bader's analysis of the density", "program": "our DFT code", "known_error": "In our tests on over 100 crystals, our DFT code's and VASP's mean charges of an element differed by 0.01 e in the median, and by about 0.3 e at most, in perchlorates, where our DFT code's match a calculation with all the electrons."}, "notes": ["A Bader charge is not an oxidation state: in a salt it's usually smaller, and in an alloy it also counts how the atoms share the space.", "Our own script averages the atoms' charges, and gives any maximum of the density on a bond between two like atoms of a non-metal or metalloid to those atoms.", "Electrons between the atoms, as in an electride, count as an atom's unless the density has a maximum there.", "The values leave out spin–orbit coupling.", "The remaining notes are on the crystal's structure and ground state.", "r²SCAN binds trivalent Yb too weakly, by about 0.6 eV for each Yb atom beyond its usual error, and divalent YbCl₂ by 0.4, in our tests against measurement. It also puts Yb's filled 4f levels too high, which narrows the gap of a compound of divalent Yb or closes it. r²SCAN puts the magnetic metals Cr, Fe and Co too low in energy beside many of their compounds, so one that has been made can seem unstable, most of all where that element is among its competing phases.", "r²SCAN can give a metal moments that are too large, or that the real one lacks, and can choose the wrong order."], "caution": "The crystal's structure or ground state is in some doubt; see the notes after the results.", "values": {"mean_charges_e": {"Yb": 1.46, "Fe": 0.19, "Ni": -0.33, "Ge": -0.66}, "mean_basin_volumes_Å3": {"Yb": 15.7, "Fe": 13.2, "Ni": 14.3, "Ge": 19.2}}, "structure": {"cell": {"a": 4.008, "c": 10.163}, "sites": [["Yb", "2a", 0, 0, 0], ["Fe", "2c", 0, 0.5, 0.25], ["Ni", "2d", 0, 0.5, 0.75], ["Ge", "4e", 0, 0, 0.375]], "relaxed_in": "r²SCAN", "starting_structure": "a calculated one from the Open Quantum Materials Database"}, "ground_state": {"method": "r²SCAN", "program": "our DFT code", "energy_above_hull_meV_per_atom": 41, "magnetic_order": "antiferromagnetic"}, "notes_on_the_results": {"notes": ["The remaining notes are on the crystal's structure and ground state.", "In its magnetic order, a distortion strains the crystal by up to 0.3%, which is averaged out in the structure that is given.", "Spin–orbit coupling takes the ground state's density of states at the Fermi level from 0.92 to 1.62 per eV per atom. So large a change may come from a sharp peak, and is then unreliable."]}, "run_times": {"this_property": ["Our DFT code, r²SCAN single point with Bader charges (10 atoms, 560 k-points, spin-polarised): 62 s on 16 vCPUs (AMD EPYC)."]}}